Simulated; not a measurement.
{"formula": "CaAu2Ga6", "space_group": "P4/mmm", "property": "Bader charges", "method": {"name": "r²SCAN, with Bader's analysis of the density", "program": "our DFT code", "known_error": "In our tests on over 100 crystals, our DFT code's and VASP's mean charges of an element differed by 0.01 e in the median, and by about 0.3 e at most, in perchlorates, where our DFT code's match a calculation with all the electrons."}, "notes": ["Sites are numbered by element in the order of the structure's list, and are given only where an element's atoms differ by 0.05 e or more.", "A Bader charge is not an oxidation state: in a salt it's usually smaller, and in an alloy it also counts how the atoms share the space.", "Our own script averages the atoms' charges, and gives any maximum of the density on a bond between two like atoms of a non-metal or metalloid to those atoms.", "Electrons between the atoms, as in an electride, count as an atom's unless the density has a maximum there.", "The values leave out spin–orbit coupling."], "structure": {"cell": {"a": 4.071, "c": 10.384}, "sites": [["Ca", "1a", 0, 0, 0], ["Au", "2h", 0.5, 0.5, 0.1306], ["Ga", "1b", 0, 0, 0.5], ["Ga", "1d", 0.5, 0.5, 0.5], ["Ga", "4i", 0, 0.5, 0.2973]], "relaxed_in": "r²SCAN", "starting_structure": "a calculated one from the Alexandria database"}, "values": {"mean_charges_e": {"Ca": 1.47, "Au": -1.04, "Ga": 0.1}, "charges_of_unlike_sites_e": {"Ga1": -0.02, "Ga2": 0.01, "Ga3": 0.15}, "mean_basin_volumes_Å3": {"Ca": 14.1, "Au": 27.0, "Ga": 17.3}}, "ground_state": {"method": "r²SCAN", "program": "our DFT code", "energy_above_hull_meV_per_atom": 153, "magnetic_order": "none"}, "run_times": {"this_property": ["Our DFT code, r²SCAN single point with Bader charges (9 atoms, 486 k-points): 37 s on 4 vCPUs (Intel Xeon)."]}}